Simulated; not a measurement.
{"property": "binding of a point defect to a dislocation", "host": "GaAs", "host_structure": "zinc-blende", "dislocation": "30° Shockley partial", "burgers_vector": "1/6⟨112⟩, 2.31 Å long", "line": "⟨110⟩", "glide_plane": "{111}", "core": "Ga core", "form": "glide set, with its core atoms paired along the line", "defect": "Al in place of Ga", "series": ["Substitutes for Ga, and its vacancy, at the 30° Shockley partial (Ga core) in GaAs, by defect", "Al in place of Ga at the dislocations of GaAs, by dislocation"], "definition": "The defect's energy in the perfect crystal less that at its best place found at the core, each over the same cell without it, so that a positive value means attraction. The defect is defined by the atoms added and removed, and may take any shape. The main value has the Fermi level at the middle of each method's own gap, and on each side the charge that HSE06 makes stable there, among those found. The cores' own bands keep their filling.", "cell": "A periodic cell of 576 atoms, 16.0 Å long along the line, has two straight dislocations of opposite sign, joined by a ribbon of intrinsic stacking fault. Each lies 19 Å from the nearest other, and the cell was strained to cancel its mean stress, except along the line. The two cores are chemically unlike, and can carry opposite charges, which shifts each one's electrostatic potential. One dislocation takes the defect.", "method": "Plane-wave PAW DFT in our DFT code, at 0 K, with no vibrations or spin–orbit coupling. Every run has a cutoff of 330 eV (the middle of its fade, and below the program's default for many elements), with our DFT code's larger frozen core for As, and Gaussian smearing of 0.01 eV. r²SCAN relaxed the structures, at its own lattice. The values in HSE06 and a dielectric-dependent r²SCAN hybrid (8.6% exact exchange, which is 1/ε∞ in r²SCAN) are single points on those. Each supercell's energy follows our DFT code's search for lower electronic states, magnetic ones included. The reference is a perfect supercell of 576 atoms with the same length along the line. Forces are under 0.02 eV/Å, at the k-point (¼, ¼, ¼). Charged cells have Kumagai and Oba's correction, with r²SCAN's static permittivity (a mean of 13.7), and the two cells are aligned by the potential at the atoms farthest from the cores. A charge counts only where our own test finds its carriers bound to the defect, and not spread through the cell or along a core. A carrier that only a hybrid's own relaxation would trap is missed.", "search": "At the core the learned potential PET-MAD made 62 relaxations, from unlike sites and from random leaps. At each charge of the main search another learned potential relaxed 41 starts. DFT relaxed 19 structures: the lowest of those and some sites picked for their strain or bonding, and at other charges its own lowest and some with a bond opened. The perfect crystal was searched likewise, with 3 in DFT.", "known_errors": "This kind of calculation missed its small check against measurements. In Si, r²SCAN binds neutral O 44% and neutral B 90% more strongly than measured, and neutral Au 53% more weakly, though measurements average over sites. A weaker check of sites, mostly against images of nitride alloys, passed with 9 of 10: in eight cases in GaN, AlN and diamond (four from one experiment) r²SCAN puts the solute on the observed side of the core, as its size alone would, and in GaN it picks the dislocation that gathers more Al, but not the one that gathers more Mg. Binding energies in other hosts, and the charge levels, are unchecked. In 15 repeats, a cell with 1.8 times the atoms changed r²SCAN's binding by 0.025 eV (3%) on average, and by up to 0.08 eV (20%) for a charged dopant in GaAs. In 5, a longer line changed it by 0.016 eV (1%) on average. In 29 random cases, two searches from different seeds, one twice as wide and neither with exchanges of atoms, gave main values within 0.05 eV in 25. For a vacancy and an interstitial in SiC they differed by 0.6 and 0.7 eV (19 and 66%). In 6 cases the energy at some charge differed by over 0.1 eV, so the other charges and the levels are less sure. On 67 bindings in 14 semiconductors, r²SCAN in VASP differed by 0.024 eV (2%) on average, and at most by 0.18 eV (43%), for Cu in InP. That leaves out five in which VASP ended in another spin state, and those in which it gave no value. In 58 tests of r²SCAN, PBEsol and RPBE on small cells, these settings gave forces within 0.5% of those at 600 eV with the default cores.", "charge": {"at_the_core": 0, "in_the_perfect_crystal": 0}, "binding_energy_eV": {"r²SCAN": 0.04, "HSE06": 0.04, "dielectric-dependent r²SCAN hybrid": 0.04}, "by_charge": {"+2": {"r²SCAN at the core": "4 As at 2.45–2.54 Å, 0.0 μB, but not stable while the clean core is neutral, so the core itself may hold these carriers", "r²SCAN in the perfect crystal": "leaves holes in a band"}, "+1": {"r²SCAN at the core": "4 As at 2.46–2.51 Å, 1.0 μB, but not stable while the clean core is neutral, so the core itself may hold these carriers", "r²SCAN in the perfect crystal": "not calculated"}, "0": {"r²SCAN at the core": "4 As at 2.45–2.47 Å, 0.0 μB", "r²SCAN in the perfect crystal": "4 As at 2.45 Å, 0.0 μB", "binding_eV": {"r²SCAN": 0.04, "HSE06": 0.04}}, "−2": {"r²SCAN at the core": "changes the other dislocation's bonds, probably by passing carriers to it", "r²SCAN in the perfect crystal": "leaves electrons in a band"}}, "charge_levels": {"about": "Transitions between the charges that count, in eV above the perfect crystal's valence edge, so with no shallow, hydrogen-like ones. HSE06 has only the charges that r²SCAN makes stable in or near its gap, at the core or in the crystal. The core's are given only within the window in which the clean core stays neutral, as judged by the clean array's bands and by opening a bond to trap two carriers.", "r²SCAN": {"crystal's_gap": 0.96, "in_the_perfect_crystal": "none found", "window": [0.18, 0.88], "at_the_core": "none found", "binding_eV_with_the_Fermi_level_at_the_window's_ends": [0.05, 0.04]}, "HSE06": {"crystal's_gap": 1.36, "in_the_perfect_crystal": "none found", "window": [0.42, 1.27], "at_the_core": "none found", "binding_eV_with_the_Fermi_level_at_the_window's_ends": [0.04, 0.04]}}, "by_place": {"about": "r²SCAN's binding at each unlike place that it relaxed, with the charge 0 there and in the perfect crystal. It leaves out 2 where the defect didn't hold that charge or the other dislocation changed, which may be lower.", "columns": ["x from the core's middle (Å)", "y", "the clean site's volume (% over the crystal's)", "nearest atoms", "binding (eV)"], "rows": [[3.3, 0.5, 1.4, "4 As at 2.45–2.47 Å", 0.04], [-3.1, 0.5, 0.2, "4 As at 2.45–2.46 Å", 0.03], [1.9, -2.8, 4.0, "4 As at 2.47–2.53 Å", 0.03], [1.9, -2.7, 5.0, "4 As at 2.48–2.52 Å", 0.02], [11.1, -9.4, 0.0, "4 As at 2.45–2.46 Å", 0.0, "between the dislocations"], [-1.0, 3.9, -4.7, "4 As at 2.42–2.45 Å", -0.01], [0.0, 0.7, -0.4, "3 As + 1 Ga at 2.41–2.53 Å", -0.21]]}, "structures_in_r²SCAN": {"about": "Of the main states. Atoms are given in Å from the guest, with z along the line, and at the core y normal to {111}. The crystal's nearest neighbours are 2.45 Å apart. A Löwdin charge depends on its basis, and suits only a comparison of the two places.", "clean_core": {"period_ang": 8.02, "in_8.02_ang_of_line": {"rings_of_3_4_5_or_7_atoms": {"5": 3}, "atoms_without_their_four_usual_neighbours": {"Ga bonded to 3 As and 1 Ga": 2}}, "shortest_and_longest_bonds_ang": {"Ga–As": [2.41, 2.56], "Ga–Ga": [2.48, 2.48]}, "least_and_greatest_bond_angle_deg": [88, 129]}, "at_the_core": {"ang_from_the_core's_middle": 3.3, "side": "the extra half-plane's (compressed)", "clean_site's_Voronoi_volume_percent_over_the_crystal's": 1.4, "clean_site's_neighbours": {"As": 4}, "nearest_atoms": "4 As at 2.45–2.47 Å", "ang_off_its_site": 0.01, "host_atoms_that_moved_over_0.3_bonds": 0, "Lowdin_charge_e": 0.38, "moment_added_to_the_cell_muB": 0.0, "atoms": ["Al 0.00 0.00 0.00", "As 2.30 -0.85 -0.13", "As -1.25 -0.80 1.96", "As -1.02 -0.88 -2.06", "As 0.20 2.46 0.16", "Ga -1.41 -3.24 1.55", "Ga -0.89 3.31 -1.84", "Ga 0.10 -0.07 3.93", "Ga 2.12 -3.32 -0.38", "Ga 3.53 -0.03 1.84", "Ga -3.14 0.20 -2.47", "Ga 3.46 -0.03 -2.13", "Ga -0.91 3.31 2.19", "Ga 0.10 -0.08 -4.09", "Ga 2.51 3.27 0.06", "As -0.23 -4.13 -0.45", "Ga -1.37 -3.29 -2.48", "As -3.17 2.53 -1.69"]}, "in_the_perfect_crystal": {"nearest_atoms": "4 As at 2.45 Å", "ang_off_its_site": 0.0, "host_atoms_that_moved_over_0.3_bonds": 0, "Lowdin_charge_e": 0.36, "moment_added_to_the_cell_muB": 0.0, "relaxation_volume_from_the_cell's_pressure_ang3": 0.3, "atoms": ["Al 0.00 0.00 0.00", "As 0.00 2.45 0.00", "As -2.31 -0.82 0.00", "As 1.16 -0.82 -2.00", "As 1.16 -0.82 2.00", "Ga 1.16 -3.27 -2.01", "Ga -2.32 -3.27 0.00", "Ga 3.47 0.00 -2.01", "Ga -1.16 3.28 -2.00", "Ga -1.16 3.28 2.00", "Ga 0.00 0.00 -4.01", "Ga 1.16 -3.27 2.01", "Ga 0.00 0.00 4.01", "Ga 2.31 3.28 0.00", "Ga -3.47 0.00 -2.00", "Ga -3.47 0.00 2.00", "Ga 3.47 0.00 2.01"]}}, "run_times": ["r²SCAN relaxation of the host alone in the dipole's cell, with a search for lower electronic states, in our DFT code (576 atoms): 48 s on one H200.", "a search of a defect's sites and shapes, with the learned potential PET-MAD, 2 runs (576 atoms): 109 to 199 s each on 16 vCPUs (AMD EPYC, Intel Xeon).", "r²SCAN relaxation of the defect in the dipole's cell, with a search for lower electronic states, in our DFT code, 19 runs (576 atoms): 45 to 336 s each on one H100.", "relaxations with a learned potential, and not DFT, 7 runs (576 atoms): 3 to 14 s each on one shared H100.", "r²SCAN relaxation of the host after the guest has left, in the dipole's cell, with a search for lower electronic states, in our DFT code (576 atoms): 71 s on one H100.", "HSE06 single point of the defect in the dipole's cell, with a search for lower electronic states, in our DFT code, 2 runs (576 atoms): 98 to 99 s each on one H100.", "HSE06 single point of the host alone in the dipole's cell, with a search for lower electronic states, in our DFT code (576 atoms): 93 s on one H100.", "r²SCAN relaxation of carriers that the clean core traps, in the dipole's cell, with a search for lower electronic states, in our DFT code, 2 runs (576 atoms): 45 to 261 s each on one H200.", "HSE06 single point of carriers that the clean core traps, in the dipole's cell, with a search for lower electronic states, in our DFT code (576 atoms): 93 s on one H200.", "dielectric-dependent r²SCAN hybrid single point of the defect in the dipole's cell, with a search for lower electronic states, in our DFT code (576 atoms): 127 s on one H100.", "dielectric-dependent r²SCAN hybrid single point of the host alone in the dipole's cell, with a search for lower electronic states, in our DFT code (576 atoms): 113 s on one H200.", "r²SCAN relaxation of the host alone in the perfect supercell, with a search for lower electronic states, in our DFT code (576 atoms): 41 s on one H100.", "r²SCAN relaxation of the defect in the perfect supercell, with a search for lower electronic states, in our DFT code, 3 runs (576 atoms): 44 to 63 s each on one H100.", "HSE06 single point of the defect in the perfect supercell, with a search for lower electronic states, in our DFT code (576 atoms): 97 s on one H100.", "HSE06 single point of the host alone in the perfect supercell, with a search for lower electronic states, in our DFT code (576 atoms): 87 s on one H200.", "dielectric-dependent r²SCAN hybrid single point of the defect in the perfect supercell, with a search for lower electronic states, in our DFT code (576 atoms): 128 s on one H100.", "dielectric-dependent r²SCAN hybrid single point of the host alone in the perfect supercell, with a search for lower electronic states, in our DFT code (576 atoms): 114 s on one H200."]}